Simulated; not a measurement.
{"formula": "Mg2RhPd", "space_group": "P4/mmm", "property": "plasma frequency and Fermi velocity", "method": {"name": "r²SCAN", "program": "The DFT code and BoltzTraP2 26.3.1", "known_error": "In our tests on 28 metals, its plasma frequencies missed the measured ones by 13% in the median and were mostly too high, most of all in the magnets Fe and FeSn, at 1.7 and 2.6 times the measured."}, "notes": ["BoltzTraP2 interpolated the bands from 312 irreducible k-points. The sums over the Fermi surface are at 300 K, without spin–orbit coupling. The plasma frequency is Drude's, unscreened. All electrons are taken to have one mean free path λ, which isn't calculated. Correlations that make electrons heavier are left out."], "values": {"plasma_frequency_eV": 5.73, "rms_fermi_velocity_1e5_m_per_s": 8.78, "resistivity_times_mean_free_path_1e-16_ohm_m2": 13.7, "lowest_plasma_frequency_eV": 5.43, "highest_plasma_frequency_eV": 5.87, "resistivity_times_mean_free_path_along_best_axis_1e-16_ohm_m2": 12.8, "resistivity_times_mean_free_path_along_worst_axis_1e-16_ohm_m2": 15.9}, "structure": {"cell": {"a": 3.124, "c": 6.211}, "sites": [["Mg", "2g", 0, 0, 0.2406], ["Rh", "1c", 0.5, 0.5, 0], ["Pd", "1d", 0.5, 0.5, 0.5]], "relaxed_in": "r²SCAN", "starting_structure": "a calculated one from the Open Quantum Materials Database"}, "ground_state": {"method": "r²SCAN", "program": "dft", "energy_above_hull_meV_per_atom": 0, "magnetic_order": "none"}, "notes_on_the_results": {"notes": ["The plasma frequency is 5.87 eV in the ab plane and 5.43 along c, with a root mean square of 5.73. On their own k-mesh, these sums have 0.25 states per eV and atom at the Fermi level.", "The resistivity times λ is 12.8 × 10⁻¹⁶ Ω m² in the ab plane and 15.9 along c, with a harmonic mean of 13.7."]}, "run_times": {"this_property": ["r²SCAN single point with band energies, 3 runs (4 atoms, 810 k-points): from 10 s (bands at 126 k-points) to 20 s (bands at 320 k-points) on 4 vCPUs, summing to 41 s.", "BoltzTraP2, band interpolation and Boltzmann transport, 2 runs (4 atoms, 5 bands): 12 s (126 irreducible k-points) and 15 s (312 irreducible k-points) on 4 vCPUs (AMD EPYC).", "Together these used 4.5 vCPU-minutes."]}}